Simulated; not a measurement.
{"formula": "MgZrAs", "space_group": "P4/nmm", "property": "electric field gradients and quadrupole couplings", "method": {"name": "r²SCAN", "program": "dft", "known_error": "In our tests on 74 crystals, 83 quadrupole couplings of various elements lay typically 10% from the measured ones, and within 25% four times in five, though small ones can be far off."}, "notes": ["The gradients are for atoms at rest. Vzz is the tensor's principal value of largest size. A coupling is the size of eQVzz/h, for the isotope's tabulated quadrupole moment Q (Stone, IAEA, INDC(NDS)-0833, 2021)."], "caution": "Some of these results are doubtful; see the notes after them.", "structure": {"origin_choice": 2, "cell": {"a": 3.883, "c": 7.709}, "sites": [["Mg", "2a", 0.75, 0.25, 0], ["Zr", "2c", 0.25, 0.25, 0.3505], ["As", "2c", 0.25, 0.25, 0.7036]], "relaxed_in": "r²SCAN", "starting_structure": "a calculated one from the Alexandria database"}, "values": {"sites": {"Mg": {"Vzz_1e21_V_per_m2": 0.63, "asymmetry": 0.0, "isotope": "25Mg", "quadrupole_coupling_size_MHz": 3.04, "highest_NQR_line_MHz": 0.911}, "Zr": {"Vzz_1e21_V_per_m2": -4.75, "asymmetry": 0.0, "isotope": "91Zr", "quadrupole_coupling_size_MHz": 20.2, "highest_NQR_line_MHz": 6.06}, "As": {"Vzz_1e21_V_per_m2": 4.17, "asymmetry": 0.0, "Vzz_axis": "along c (towards a neighbouring Zr)", "isotope": "75As", "quadrupole_coupling_size_MHz": 31.4, "highest_NQR_line_MHz": 15.7}}}, "ground_state": {"method": "r²SCAN", "program": "dft", "energy_above_hull_meV_per_atom": 120, "magnetic_order": "none"}, "notes_on_the_results": {"notes": ["By Löwdin's projections, As's p orbital along the axis of Vzz holds 1.38 electrons, and the two across it 1.36 each on average. These counts move charge from anions to cations, so they compare only between sites with like neighbours, and to about 0.03 electron. In our tests an imbalance of under 0.2 electron followed the gradient poorly.", "At Mg and Zr, a coarser mesh of k-points may change the gradient by up to a quarter, or by 0.04 × 10²¹ V/m² where it is small."]}, "run_times": {"this_property": ["r²SCAN single point with electric field gradients (6 atoms, 3,388 k-points): 10 s on 16 vCPUs (Intel Xeon).", "r²SCAN single point with electric field gradients (6 atoms, 1,536 k-points): 19 s on 4 vCPUs (Intel Xeon).", "r²SCAN single point (6 atoms, 810 k-points): 14 s on 4 vCPUs (Intel Xeon).", "Together these used 4.9 vCPU-minutes."]}}